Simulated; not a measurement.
{"series": "WF6* + SiH3* → WF5* + SiH3F*, on the clean faces of conductors", "what_changes": "the face", "about": "These values are gathered from the members' own records, and the series may have further members that aren't given here. A pair of members is compared in the methods that have both. The methods disagree on it if two put it in opposite orders, each by more than any stated margin, and it's otherwise too close to tell if one is within that margin. Signs are counted likewise. A percentage is null where the mean size is within the margin. Agreement between methods doesn't show that they're right.", "quantities": [{"quantity": "the reaction's energy, in eV", "methods_and_checks": ["Plane-wave PAW DFT. rev-vdW-DF2 made the structures and vibrations, from starts that learned potentials proposed, and r²SCAN+rVV10, optB88-vdW and RPBE are single points on those structures. optB88-vdW is close kin to rev-vdW-DF2, so their agreement shows little, and RPBE has no dispersion, so it binds large fragments too weakly. A star marks what is adsorbed. Each fragment is alone in its cell on a clean face, where a film that grows is crowded and rough. Energies are electronic, with no zero-point energy unless they say so. Against 9 binding energies of H, O and small molecules on Ru, Rh and Ir, derived from measurements, the mean absolute error was 0.33 eV (29% of the mean size) in rev-vdW-DF2, 0.49 (43%) in r²SCAN+rVV10, 0.33 (29%) in optB88-vdW and 0.29 (25%) in RPBE. In rev-vdW-DF2, all of them were too strong. RPBE's error is mostly that of NH₃ and two alkanes, which it binds too weakly or not at all. In rev-vdW-DF2, 7 differences between them of over 0.2 eV (0.61 on average) were 25% off, and 100% had the right sign. So rev-vdW-DF2 missed our pass mark (0.2 eV and 25%, with differences under 50% off and 85% right in sign). Trends between faces are barely tested. No measured case had a halogen, a precursor or a large ligand, or was on Mo or a compound. In all 26 whole reactions that were checked against tabulated enthalpies (of metal halides, carbonyls and RuO₄), all four methods put the way from the gaseous precursor to the film too far uphill, by a mean 1.6 to 1.9 eV a molecule (47% to 57% of the mean size). Their spread doesn't show this error, and how it's shared among the steps is unknown."], "members": [{"member": "W(110)", "note": "WF6* is taken as it lands from the gas, with no full bond from its W to the slab. A form with one may be much lower, and may be the one in which it lands on another face. ", "rev-vdW-DF2": -2.3, "r²SCAN+rVV10": -2.5, "optB88-vdW": -2.11, "RPBE": -1.92}, {"member": "tetragonal WSi₂(112)", "note": "WF6* is taken as it lands from the gas, with no full bond from its W to the slab. A form with one may be much lower, and may be the one in which it lands on another face. SiH3F* is taken as it lands from the gas, with no full bond from its Si to the slab. A form with one may be much lower, and may be the one in which it lands on another face.", "rev-vdW-DF2": -0.06, "r²SCAN+rVV10": 0.14, "optB88-vdW": -0.02, "RPBE": 0.17}], "agreement": {"margin": 0.05, "all methods but RPBE": {"on_each_member's_sign": {"agree": 1, "disagree": 1}, "on_each_pair's_order": {"agree": 1, "disagree": 0}}, "all methods": {"on_each_member's_sign": {"agree": 1, "disagree": 1}, "on_each_pair's_order": {"agree": 1, "disagree": 0}}, "r²SCAN+rVV10 against rev-vdW-DF2": {"on_each_member's_sign": {"agree": 1, "disagree": 1}, "on_each_pair's_order": {"agree": 1, "disagree": 0}, "mean_difference": 0.0, "mean_absolute_difference_as_percent_of_the_mean_size": 16.9, "mean_absolute_difference_in_changes_between_members_as_percent_of_their_mean_size": 17.9}, "optB88-vdW against rev-vdW-DF2": {"on_each_member's_sign": {"agree": 1, "disagree": 0, "too_close_to_tell": 1}, "on_each_pair's_order": {"agree": 1, "disagree": 0}, "mean_difference": 0.115, "mean_absolute_difference_as_percent_of_the_mean_size": 9.7, "mean_absolute_difference_in_changes_between_members_as_percent_of_their_mean_size": 6.7}, "RPBE against rev-vdW-DF2": {"on_each_member's_sign": {"agree": 1, "disagree": 1}, "on_each_pair's_order": {"agree": 1, "disagree": 0}, "mean_difference": 0.305, "mean_absolute_difference_as_percent_of_the_mean_size": 25.8, "mean_absolute_difference_in_changes_between_members_as_percent_of_their_mean_size": 6.7}}}, {"quantity": "the barrier, as the rise from the reactants to the highest of them, the top and the products, in eV", "methods_and_checks": ["Plane-wave PAW DFT. rev-vdW-DF2 made the structures and vibrations, from starts that learned potentials proposed, and r²SCAN+rVV10, optB88-vdW and RPBE are single points on those structures. optB88-vdW is close kin to rev-vdW-DF2, so their agreement shows little, and RPBE has no dispersion, so it binds large fragments too weakly. A star marks what is adsorbed. Each fragment is alone in its cell on a clean face, where a film that grows is crowded and rough. Energies are electronic, with no zero-point energy unless they say so. Against 15 barriers of small molecules on Ru, Rh, Ir and NiAl, derived from measurements (three are those of functionals that match molecular beams, one of them RPBE), the mean absolute error was 0.41 eV (46% of the mean size) in rev-vdW-DF2, 0.50 (55%) in r²SCAN+rVV10, 0.35 (39%) in optB88-vdW and 0.16 (18%) in RPBE. On average rev-vdW-DF2 put the 7 from the gas 0.56 eV (77%) too low, the 5 splittings on the surface 0.29 eV (31%) too low and the 3 recombinations 0.28 eV (22%) too high. In rev-vdW-DF2, 29 differences between them of over 0.2 eV (0.87 on average) were 58% off, and 86% had the right sign. So rev-vdW-DF2 missed our pass mark (0.2 eV and 25%, with differences under 50% off and 85% right in sign). RPBE met it. Trends between faces are barely tested. No measured case had a halogen, a precursor or a large ligand, or was on Mo or a silicide. In all 26 whole reactions that were checked against tabulated enthalpies (of metal halides, carbonyls and RuO₄), all four methods put the way from the gaseous precursor to the film too far uphill, by a mean 1.6 to 1.9 eV a molecule (47% to 57% of the mean size). Their spread doesn't show this error, and how it's shared among the steps is unknown."], "members": [{"member": "W(110)", "note": "The reactants are still whole on both sides of this saddle, so it only changes how they're bound. WF6* is taken as it lands from the gas, with no full bond from its W to the slab. A form with one may be much lower, and may be the one in which it lands on another face. ", "rev-vdW-DF2": 0.0, "r²SCAN+rVV10": 0.0, "optB88-vdW": 0.0, "RPBE": 0.08}, {"member": "tetragonal WSi₂(112)", "note": "On the lowest proposed path DFT couldn't converge this step's saddle, so the barrier is only an estimate, which may be too high or too low. WF6* is taken as it lands from the gas, with no full bond from its W to the slab. A form with one may be much lower, and may be the one in which it lands on another face. SiH3F* is taken as it lands from the gas, with no full bond from its Si to the slab. A form with one may be much lower, and may be the one in which it lands on another face.", "r²SCAN+rVV10": 0.62, "optB88-vdW": 0.63, "RPBE": 0.69}]}]}